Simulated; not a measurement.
{"formula": "Ti3Zn7", "space_group": "C2/m", "property": "orbital make-up of the electronic states", "method": {"name": "r²SCAN, with Löwdin's projections of the states", "program": "our DFT code", "known_error": "In our tests on 61 crystals, our DFT code and VASP agreed within 0.05 eV on a centre and 1 point on a share nine times in ten, but another choice of orbitals often changes a share by 10 to 60% of itself, and typically moves a centre by 0.1 eV, or by 0.3 for an early metal's d and 0.7 for a metal's p."}, "notes": ["Our DFT code projects the states on free atoms' orbitals, made orthogonal by Löwdin's method, and our own script averages over energy, so counts and shares are approximate.", "A shell's centre is the mean energy of the middle 80% of its filled states, over all its element's atoms, and its marks are the means around their 10% and 90% points. Its count includes its share of the bonds, so a formally empty shell has one too.", "In our tests against measurement (in arXiv:1505.05245 and arXiv:2007.11150), r²SCAN put the d states of Zn and Cd 1.6 to 3.2 eV too high.", "Energies are from the Fermi level, and states are counted down to −17 eV. A shell may have gaps between its marks, so its centre is a mean and needn't be a level. Weight in a distant band can pull a mark far out, and the centre too.", "Densities of states are of both spins, and are converged to about 5%, except beside narrow peaks and in dips. Those at the Fermi level are averaged over about 0.1 eV, so beside a steep edge they take in its tail.", "The rest of the states lies in shells that aren't named, such as most elements' outer s, or in no orbital, as between the atoms. Most metals' empty p shells aren't projected on, so their neighbours' counts and shares take in part of that weight."], "caution": "The crystal's structure or ground state is in some doubt; see the notes after the results.", "values": {"filled_shells": {"Ti 3d": {"electrons_per_atom": 3.4, "centre_eV": -1.48, "lower_mark_eV": -4.9, "upper_mark_eV": -0.3}, "Zn 3d": {"electrons_per_atom": 9.9, "centre_eV": -7.51, "lower_mark_eV": -8.1, "upper_mark_eV": -7.0}}, "states_at_the_fermi_level_per_eV_per_atom": 0.44, "mean_states_per_eV_per_atom_in_ranges_from_the_fermi_level": {"−1.5 to 0 eV": 0.61, "−0.3 to 0 eV": 0.45, "0 to 0.3 eV": 0.45, "0 to 1.5 eV": 0.64}, "shares_at_the_fermi_level_percent": {"Ti 3d": 77, "Zn 3d": 2, "the rest": 22}, "states_at_the_fermi_level_per_eV_per_atom_of_its_element": {"Ti 3d": 1.11, "Zn 3d": 0.012}}, "structure": {"cell": {"a": 13.98, "b": 4.025, "c": 5.486, "beta": 107.71}, "sites": [["Ti", "2a", 0, 0, 0], ["Ti", "4i", 0.2038, 0, 0.6148], ["Zn", "2c", 0, 0, 0.5], ["Zn", "4i", 0.1981, 0, 0.1052], ["Zn", "4i", 0.393, 0, 0.1693], ["Zn", "4i", 0.4077, 0, 0.6786]], "relaxed_in": "r²SCAN", "starting_structure": "a calculated one from the Alexandria database"}, "ground_state": {"method": "r²SCAN", "program": "our DFT code", "energy_above_hull_meV_per_atom": 70, "magnetic_order": "ferrimagnetic", "kind_of_order_is_decided_in_this_method": false}, "notes_on_the_results": {"notes": ["Within 1.5 eV of the Fermi level the density of states, per eV and atom and averaged over about 0.1 eV, is highest (1.01) at the upper end of that range. Within 1.5 eV of the Fermi level it is lowest (0.43) at −0.25 eV.", "The remaining notes are on the crystal's structure and ground state.", "The magnetic order is undecided, since the lowest states are too close to rank with confidence. DFT often gives a metal weak moments that the real one lacks, so this one's may not be real."]}, "run_times": {"this_property": ["Our DFT code, r²SCAN single point with density of states (10 atoms, 567 k-points, 3,757-point k-mesh for the density of states, spin-polarised): 2.0 min on 16 vCPUs (AMD EPYC)."]}}